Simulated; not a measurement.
{"formula": "CeAmPo6", "space_group": "Amm2", "property": "plasma frequency and Fermi velocity", "method": {"name": "r²SCAN+rVV10", "program": "The DFT code and BoltzTraP2 26.3.1", "known_error": "In our tests on 28 metals, its plasma frequencies missed the measured ones by 13% in the median and were mostly too high, most of all in the magnets Fe and FeSn, at 1.7 and 2.6 times the measured."}, "notes": ["BoltzTraP2 interpolated the bands from 981 irreducible k-points. The sums over the Fermi surface are at 300 K, without spin–orbit coupling. The plasma frequency is Drude's, unscreened. All electrons are taken to have one mean free path λ, which isn't calculated. Correlations that make electrons heavier are left out.", "In reality an actinide's 5f bands are much changed by spin–orbit coupling and by correlation, which are left out, so these figures are only a rough guide wherever those bands reach the Fermi level.", "These are the figures of the magnetic order that is given, and can change much with that order.", "Where Ce's 4f states lie at the Fermi level, their correlation can make the real velocity and plasma frequency far lower.", "The remaining notes are on the crystal's structure and ground state.", "One compound that might be among its lowest competing phases, Ce₁₀Po₁₉ (structure by analogy, space group P4_2/n, with 58 atoms in its primitive cell), went uncalculated, so the energy above the hull may be too low.", "Nearly all the compounds of Am and Po from which the hull is built are copies of like elements' compounds, so a missing competing phase is likelier than usual.", "r²SCAN leaves the 4f electron of trivalent Ce at the Fermi level, which can make an insulator a metal. A partly filled 4f shell has several states in r²SCAN, and a calculation can end in one that is up to 0.1 eV per atom above the lowest.", "A partly filled 5f shell has several states in r²SCAN, and a calculation can end in one that is up to 0.1 eV per atom above the lowest, with another gap and another ranking of the magnetic orders. In our tests, r²SCAN's volumes for metals with moments on americium ran from 4 to 15% too large. In our tests against measurement, r²SCAN bound trivalent americium too weakly, by about 0.8 eV for each Am atom, and tetravalent by 0.4. So it can make americium divalent where it really isn't.", "The ground state's moments on americium are the spins alone, without the orbital moments that spin–orbit coupling brings. In trivalent americium, the usual kind, the orbital moment cancels the spin, so americium may really have no moment.", "DFT can miss strong correlation in the 5f bands of americium, so the real states at the Fermi level may be quite different.", "r²SCAN+rVV10 can give a metal moments that are too large, or that the real one lacks, and can choose the wrong order."], "caution": "The crystal's structure or ground state is in some doubt; see the notes after the results.", "structure": {"cell": {"a": 4.543, "b": 4.542, "c": 26.622}, "sites": [["Ce", "2a", 0, 0, 0], ["Am", "2b", 0.5, 0, 0.34], ["Po", "2a", 0, 0, 0.2406], ["Po", "2a", 0, 0, 0.5978], ["Po", "2a", 0, 0, 0.8736], ["Po", "2b", 0.5, 0, 0.0982], ["Po", "2b", 0.5, 0, 0.4659], ["Po", "2b", 0.5, 0, 0.7414]], "relaxed_in": "r²SCAN+rVV10", "starting_structure": "a guess, made by putting other elements into another crystal's structure, with its cell estimated from like compounds, by learned potentials and a fit to DFT's volumes"}, "values": {"plasma_frequency_eV": 4.68, "rms_fermi_velocity_1e5_m_per_s": 6.97, "resistivity_times_mean_free_path_1e-16_ohm_m2": 22.0, "lowest_plasma_frequency_eV": 0.62, "highest_plasma_frequency_eV": 5.72, "resistivity_times_mean_free_path_along_best_axis_1e-16_ohm_m2": 14.8, "resistivity_times_mean_free_path_along_worst_axis_1e-16_ohm_m2": 492, "spin_polarisation_of_current_percent": -55}, "ground_state": {"method": "r²SCAN+rVV10", "program": "dft", "energy_above_hull_meV_per_atom": 13, "magnetic_order": "ferromagnetic", "kind_of_order_is_decided_in_this_method": false}, "notes_on_the_results": {"notes": ["The plasma frequency is 5.72 eV along b, 5.71 along a and 0.62 along c, with a root mean square of 4.68.", "The resistivity times λ is 14.8 × 10⁻¹⁶ Ω m² along a, 14.9 along b and 492 along c, with a harmonic mean of 22.0.", "The mean plasma frequency is 2.22 eV for the majority spin and 4.12 eV for the minority spin, which add in squares. In these sums the two spins have 0.48 and 0.11 states per eV and atom, with root-mean-square velocities of 3.66 and 14.3 × 10⁵ m/s. With one relaxation time, the current's spin polarisation is 55%, in favour of the minority spin.", "The remaining notes are on the crystal's structure and ground state.", "The magnetic order is undecided, since the lowest states are too close to rank with confidence.", "Spin–orbit coupling takes the ground state's density of states at the Fermi level from 0.62 to 0.88 per eV per atom. So large a change may come from a sharp peak, and is then unreliable."]}, "run_times": {"this_property": ["r²SCAN+rVV10 single point with band energies, 8 runs (8 atoms, 432 k-points, spin-polarised): from 2.6 min (bands at 152 k-points) to 7.7 min (bands at 371 k-points) on 16 vCPUs, summing to 37 min.", "BoltzTraP2, band interpolation and Boltzmann transport, 4 runs (8 atoms, 19 bands): from 13 s (371 irreducible k-points) to 16 s (68 irreducible k-points) on 4 vCPUs (AMD EPYC), summing to 56 s.", "Together these used 10 vCPU-hours."]}}